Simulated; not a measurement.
{"formula": "Y2ReO5", "space_group": "I4/m", "property": "effective masses", "method": {"name": "r²SCAN without spin–orbit coupling or phonons, as the bare bands' conductivity masses, averaged over each edge's carriers at 300 K", "program": "The DFT code and BoltzTraP2 26.3.1", "known_error": "We have no test on bands as narrow as its holes', whose masses depend strongly on the functional, and whose real carriers often hop as small polarons, while in our tests the electrons' masses of 12 semiconductors were 8% off HSE06's."}, "notes": ["A carrier's mass is the harmonic mean over directions.", "The distance to the next band is the least at one k-point, among the states within 0.1 eV of the edge.", "Spin–orbit coupling on its heavy atoms can change the masses markedly.", "Coordinates of k are in the reciprocal axes of the conventional cell.", "The remaining notes are on the crystal's structure and ground state.", "The gap in r²SCAN is typically 20 to 30% too narrow, by our tests.", "With spin–orbit coupling a gap in r²SCAN is usually too narrow, so it needn't be nearer the real one than the gap without."], "caution": "Some of these results are doubtful; see the notes after them.", "structure": {"cell": {"a": 8.573, "c": 5.699}, "sites": [["Y", "8h", 0.1023, 0.3218, 0], ["Re", "4e", 0, 0, 0.306], ["O", "4d", 0, 0.5, 0.25], ["O", "16i", 0.0991, 0.8051, 0.2397]], "relaxed_in": "r²SCAN", "starting_structure": "a calculated one from the Open Quantum Materials Database"}, "values": {"electron_mass_mₑ": 1.1, "electron_masses_by_direction_mₑ": {"in the ab plane": 1.9, "along c": 0.62}, "electron_density_of_states_mass_mₑ": 3.4, "effective_density_of_conduction_states_at_300_K_per_cm3": 1.6e+20, "conduction_bottom_at": "Γ", "distance_to_the_next_conduction_band_eV": 0.01, "hole_mass_mₑ": 3.4, "hole_masses_by_direction_mₑ": {"in the ab plane": 13, "along c": 1.4}, "hole_density_of_states_mass_mₑ": 15, "effective_density_of_valence_states_at_300_K_per_cm3": 1.4e+21, "valence_top_at": "near k = (0.5, 0.5, 0.44)", "distance_to_the_next_valence_band_eV": 0.0}, "ground_state": {"method": "r²SCAN", "program": "dft", "energy_above_hull_meV_per_atom": 13, "magnetic_order": "none"}, "notes_on_the_results": {"notes": ["HSE06 puts the conduction bottom at zone-boundary point k = (0.5, 0.5, 0.5), so the electrons' masses may differ from these.", "The remaining notes are on the crystal's structure and ground state.", "Another structure of this formula, one from the Materials Project in space group P4/n, lies 9 meV per atom below the crystal."]}, "run_times": {"this_property": ["r²SCAN single point with band energies, 2 runs (16 atoms, 45 k-points): 4 s (bands at 1 k-point) and 17 s (bands at 42 k-points) on 4 vCPUs (Intel Xeon).", "r²SCAN single point with band energies, 5 runs (16 atoms, 45 k-points): from 7 s (bands at 270 k-points) to 16 s (bands at 320 k-points) on 16 vCPUs, summing to 56 s.", "BoltzTraP2, band interpolation and Boltzmann transport (16 atoms, 4 bands, 771 irreducible k-points): 22 s on 4 vCPUs (AMD EPYC).", "Together these used 18 vCPU-minutes."]}}